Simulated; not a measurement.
{"formula": "GdDyCu2O4", "space_group": "P-3m1", "property": "effective masses", "method": {"name": "r²SCAN without spin–orbit coupling or phonons, as the bare bands' conductivity masses, averaged over each edge's carriers at 300 K", "program": "Our DFT code and BoltzTraP2 26.3.1", "known_error": "We have no test on magnets or on bands as narrow as its holes', whose masses depend strongly on the functional, and whose real carriers often hop as small polarons."}, "notes": ["A carrier's mass is the harmonic mean over directions.", "The distance to the next band is the least at one k-point, among the states within 0.1 eV of the edge.", "The masses are averaged over magnetic domains.", "Spin–orbit coupling on its heavy atoms can change the masses markedly.", "Real 4f levels, which are left out, can lie within the gap, and then take the place of a band edge.", "The moments are held in their order, which a real crystal may have lost at 300 K. Another order, even of nearly the same energy, can halve or double a heavy mass.", "The magnetic cell is 4 times as large as the crystal's primitive cell. That folds the bands, so the next band can be the same one, brought from another wavevector.", "The remaining notes are on the crystal's structure and ground state.", "Dy is calculated as trivalent, with its 4f electrons held in the core, so their moment and levels are left out. Its PAW file is pslibrary's, regenerated with an added f projector that was set by agreement with VASP.", "r²SCAN binds monovalent Cu in oxides too weakly against divalent Cu and the metal, by about 0.1 eV for each Cu atom in our test against measurement. So it makes Cu₂O unstable against CuO and Cu, though the real one is stable.", "The gap in r²SCAN is usually too narrow, but the 4f levels that are left out, above all Pr's and Tb's, can really lie inside a wide gap, and make the real one narrower still.", "r²SCAN can choose the wrong magnetic order, or give one to a crystal that really has none."], "caution": "Some of these results are doubtful; see the notes after them.", "values": {"electron_mass_mₑ": 0.93, "electron_masses_by_direction_mₑ": {"in the ab plane": 0.86, "along c": 1.1}, "electron_density_of_states_mass_mₑ": 1.9, "effective_density_of_conduction_states_at_300_K_per_cm3": 6.8e+19, "distance_to_the_next_conduction_band_of_its_spin_eV": 0.0, "hole_mass_mₑ": 4.3, "hole_masses_by_direction_mₑ": {"in the ab plane": 3.3, "along c": 13}, "hole_density_of_states_mass_mₑ": 14, "effective_density_of_valence_states_at_300_K_per_cm3": 1.3e+21, "distance_to_the_next_valence_band_of_its_spin_eV": 0.0}, "structure": {"cell": {"a": 3.57, "c": 11.332}, "sites": [["Gd", "1a", 0, 0, 0], ["Dy", "1b", 0, 0, 0.5], ["Cu", "2d", "1/3", "2/3", 0.252], ["O", "2d", "1/3", "2/3", 0.0927], ["O", "2d", "1/3", "2/3", 0.4113]], "relaxed_in": "r²SCAN", "starting_structure": "a calculated one from the Open Quantum Materials Database"}, "ground_state": {"method": "r²SCAN", "program": "our DFT code", "energy_above_hull_meV_per_atom": 25, "magnetic_order_without_the_4f_moments_of_Dy": "antiferromagnetic"}, "notes_on_the_results": {"notes": ["Two bands of one spin meet at the valence top, to within 5 meV.", "A check of the slopes at some points suggests that the interpolation makes the holes about 7% too light."]}, "run_times": {"this_property": ["Our DFT code, r²SCAN single point with band energies, 11 runs (32 atoms, 144 k-points, spin-polarised): from 96 s (bands at 1 k-point) to 7.5 min (bands at 160 k-points) on 16 vCPUs (Intel Xeon), summing to 37 min.", "BoltzTraP2, band interpolation and Boltzmann transport (32 atoms, 54 bands, 607 irreducible k-points): 52 s on 4 vCPUs (AMD EPYC).", "Together these used 9.8 vCPU-hours."]}}